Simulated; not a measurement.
{"series": "on hydroxylated monoclinic ZrO₂(-111), with 4.5 bridging OH per nm²: ZrI₄ loses one I after another, the first as it arrives from the gas", "what_changes": "the number of ligands already lost", "about": "These values are gathered from the members' own records, and the series may have further members that aren't given here. A pair of members is compared in the methods that have both. The methods disagree on it if two put it in opposite orders, each by more than any stated margin, and it's otherwise too close to tell if one is within that margin. Signs are counted likewise. A percentage is null where the mean size is within the margin. Agreement between methods doesn't show that they're right.", "quantities": [{"quantity": "the barrier from the lowest earlier minimum on the surface to the saddle, in eV", "methods_and_checks": ["Plane-wave PAW DFT on slabs in VASP 6.6.1, with no zero-point terms. A learned potential proposed the structures, r²SCAN+rVV10 converged them, and any other method is a single point on those. This sort of step missed our check against measurements. Against 4 measured apparent activation energies, of silanes with silica's OH and of water with Al–CH₃, with zero-point terms added, r²SCAN+rVV10 was off by 0.27 eV on average (31% of their mean size), and too low in 2. On the same structures the error was 0.26 eV (30%) in HSE06-D3(BJ), 0.28 eV (33%) in rev-vdW-DF2, 0.48 eV (56%) in RPBE. Of 5 differences over 0.3 eV between those cases, r²SCAN+rVV10 had the right sign in 3, and was off by 0.45 eV (55%) on average. One reference was measured in supercritical CO₂, and one is our slope through two measured rates. No barrier of a metal precursor, or on a nitride, was checked. As a rough test of energies, one molecule's ligand exchanges in r²SCAN+rVV10 released this share of a whole cycle's measured heat, which includes the film's condensation: 72% for Al₂O₃. These checks, and any counts of repeated searches, are from calculations in our DFT code, another code. On our DFT code's structures for 81 cases, VASP's barriers and energies differed from that code's by a mean 0.016 eV in r²SCAN+rVV10 (1.4% of their mean size), by 0.009 eV or less in HSE06-D3(BJ) and RPBE (under 1%), and by 0.031 eV in rev-vdW-DF2 (3%). In the 38 quickest of 64 cases that were repeated whole, r²SCAN+rVV10's values differed by a median 0.013 eV (1%). But three of those searches ended with another path or site, and had values up to fourfold, or 1.5 eV, apart. RPBE has no dispersion term, so can put a state that dispersion binds, as it does a large adsorbed molecule, far too high. The methods' agreement is therefore also counted without it."], "agreement": {"margin": 0.03, "all methods but RPBE": {"on_each_pair's_order": {"agree": 1, "disagree": 0}}, "all methods": {"on_each_pair's_order": {"agree": 1, "disagree": 0}}, "HSE06-D3(BJ) against r²SCAN+rVV10": {"on_each_pair's_order": {"agree": 1, "disagree": 0}, "mean_difference": 0.15, "mean_absolute_difference_as_percent_of_the_mean_size": 10.4}, "rev-vdW-DF2 against r²SCAN+rVV10": {"on_each_pair's_order": {"agree": 1, "disagree": 0}, "mean_difference": -0.155, "mean_absolute_difference_as_percent_of_the_mean_size": 10.8}, "RPBE against r²SCAN+rVV10": {"on_each_pair's_order": {"agree": 1, "disagree": 0}, "mean_difference": -0.395, "mean_absolute_difference_as_percent_of_the_mean_size": 27.4}}}, {"quantity": "the largest rise on the whole way from the reactants to the products, any desorption included, in eV", "methods_and_checks": ["Plane-wave PAW DFT on slabs in VASP 6.6.1, with no zero-point terms. A learned potential proposed the structures, r²SCAN+rVV10 converged them, and any other method is a single point on those. This sort of step missed our check against measurements. Against 4 measured apparent activation energies, of silanes with silica's OH and of water with Al–CH₃, with zero-point terms added, r²SCAN+rVV10 was off by 0.27 eV on average (31% of their mean size), and too low in 2. On the same structures the error was 0.26 eV (30%) in HSE06-D3(BJ), 0.28 eV (33%) in rev-vdW-DF2, 0.48 eV (56%) in RPBE. Of 5 differences over 0.3 eV between those cases, r²SCAN+rVV10 had the right sign in 3, and was off by 0.45 eV (55%) on average. One reference was measured in supercritical CO₂, and one is our slope through two measured rates. No barrier of a metal precursor, or on a nitride, was checked. As a rough test of energies, one molecule's ligand exchanges in r²SCAN+rVV10 released this share of a whole cycle's measured heat, which includes the film's condensation: 72% for Al₂O₃. These checks, and any counts of repeated searches, are from calculations in our DFT code, another code. On our DFT code's structures for 81 cases, VASP's barriers and energies differed from that code's by a mean 0.016 eV in r²SCAN+rVV10 (1.4% of their mean size), by 0.009 eV or less in HSE06-D3(BJ) and RPBE (under 1%), and by 0.031 eV in rev-vdW-DF2 (3%). In the 38 quickest of 64 cases that were repeated whole, r²SCAN+rVV10's values differed by a median 0.013 eV (1%). But three of those searches ended with another path or site, and had values up to fourfold, or 1.5 eV, apart. RPBE has no dispersion term, so can put a state that dispersion binds, as it does a large adsorbed molecule, far too high. The methods' agreement is therefore also counted without it."], "agreement": {"margin": 0.03, "all methods but RPBE": {"on_each_pair's_order": {"agree": 1, "disagree": 0}}, "all methods": {"on_each_pair's_order": {"agree": 1, "disagree": 0}}, "HSE06-D3(BJ) against r²SCAN+rVV10": {"on_each_pair's_order": {"agree": 1, "disagree": 0}, "mean_difference": 0.31, "mean_absolute_difference_as_percent_of_the_mean_size": 17.1}, "rev-vdW-DF2 against r²SCAN+rVV10": {"on_each_pair's_order": {"agree": 1, "disagree": 0}, "mean_difference": -0.185, "mean_absolute_difference_as_percent_of_the_mean_size": 10.2}, "RPBE against r²SCAN+rVV10": {"on_each_pair's_order": {"agree": 1, "disagree": 0}, "mean_difference": -0.745, "mean_absolute_difference_as_percent_of_the_mean_size": 41.0}}}, {"quantity": "the reaction energy, in eV"}]}